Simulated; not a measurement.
{"formula": "Nb4MnRu5", "space_group": "C2/m", "property": "electric field gradients and quadrupole couplings", "method": {"name": "r²SCAN", "program": "dft", "known_error": "In our tests on 74 crystals, none a known magnet or with a U, 83 quadrupole couplings lay typically 10% from the measured ones, but small ones can be far off, and in four salts with nearly degenerate d orbitals Fe's Mössbauer splittings were mostly 1.6 to 3 times too large."}, "notes": ["The gradients are for atoms at rest. Vzz is the tensor's principal value of largest size. A coupling is the size of eQVzz/h, for the isotope's tabulated quadrupole moment Q (Stone, IAEA, INDC(NDS)-0833, 2021). A site's number counts its element's sites in the structure's order.", "The gradients are those of the magnetic state, whose order, uneven filling of the orbitals or slight distortion can give a site a gradient or an asymmetry that the structure's symmetry forbids. Where it makes a site's atoms differ, the largest is given. An NQR line leaves out the hyperfine field of that order, which would split it.", "The remaining notes are on the crystal's structure and ground state.", "r²SCAN can give a metal moments that are too large, or that the real one lacks, and can choose the wrong order."], "caution": "Some of these results are doubtful; see the notes after them.", "structure": {"cell": {"a": 14.532, "b": 4.295, "c": 5.349, "beta": 112.72}, "sites": [["Nb", "4i", 0.1979, 0, 0.2668], ["Nb", "4i", 0.4155, 0, 0.1827], ["Mn", "2a", 0, 0, 0], ["Ru", "2c", 0, 0, 0.5], ["Ru", "4i", 0.2025, 0, 0.7889], ["Ru", "4i", 0.3841, 0, 0.636]], "relaxed_in": "r²SCAN", "starting_structure": "a calculated one from the Alexandria database"}, "values": {"sites": {"Nb1": {"Vzz_1e21_V_per_m2": -3.57, "asymmetry": 0.16, "Vzz_axis": "along b", "isotope": "93Nb", "quadrupole_coupling_size_MHz": 27.7, "highest_NQR_line_MHz": 4.6}, "Nb2": {"Vzz_1e21_V_per_m2": -1.74, "asymmetry": 0.72, "Vzz_axis": "at 41° to its shortest bond (to Ru)", "isotope": "93Nb", "quadrupole_coupling_size_MHz": 13.5, "highest_NQR_line_MHz": 2.14}, "Mn": {"Vzz_1e21_V_per_m2": -2.11, "asymmetry": 0.51, "isotope": "55Mn", "quadrupole_coupling_size_MHz": 16.8, "highest_NQR_line_MHz": 4.82}, "Ru1": {"Vzz_1e21_V_per_m2": 3.43, "asymmetry": 0.58, "isotope": "101Ru", "quadrupole_coupling_size_MHz": 38.1, "highest_NQR_line_MHz": 10.8}, "Ru2": {"Vzz_1e21_V_per_m2": -5.66, "asymmetry": 0.52, "isotope": "101Ru", "quadrupole_coupling_size_MHz": 63.0, "highest_NQR_line_MHz": 18.0}, "Ru3": {"Vzz_1e21_V_per_m2": 4.45, "asymmetry": 0.12, "isotope": "101Ru", "quadrupole_coupling_size_MHz": 49.5, "highest_NQR_line_MHz": 14.8}}}, "ground_state": {"method": "r²SCAN", "program": "dft", "energy_above_hull_meV_per_atom": 95, "magnetic_order": "ferromagnetic"}, "notes_on_the_results": {"notes": ["By Löwdin's projections, Nb1's d orbitals hold 4.19 electrons, and dxy + dx²−y² − (dxz + dyz)/2 − dz² is −0.01, with z along the axis of Vzz; Nb2's d orbitals hold 4.17 electrons, and dxy + dx²−y² − (dxz + dyz)/2 − dz² is −0.03, with z along the axis of Vzz. These counts move charge from anions to cations, so they compare only between sites with like neighbours, and to about 0.03 electron. A positive imbalance makes Vzz more positive, but uneven p orbitals, which aren't counted, often outweigh it.", "At Mn, Ru1, Ru2 and Ru3, a coarser mesh of k-points may change the gradient by up to a quarter, or by 0.04 × 10²¹ V/m² where it is small."]}, "run_times": {"this_property": ["r²SCAN single point with electric field gradients, 2 runs (10 atoms, spin-polarised): 2.1 min (1,296 k-points) and 3.4 min (2,560 k-points) on 16 vCPUs (AMD EPYC).", "r²SCAN single point (10 atoms, 576 k-points, spin-polarised): 70 s on 16 vCPUs (AMD EPYC).", "Together these used 1.8 vCPU-hours."]}}